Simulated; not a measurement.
{"formula": "SiP", "space_group": "Cmc2_1", "property": "relaxed structure and ground state", "method": {"name": "LDA", "program": "dft", "in_general": "The crystal is relaxed with density functional theory in a plane-wave PAW code, using LDA, the local density approximation, with spin. DFT starts from a learned potential's guess (PET-MAD or PET-OMat) where that lies near the starting structure, and from the starting structure too where the guess goes far. A few collinear magnetic orders are tried wherever a moment survives, and the relaxation keeps the starting symmetry unless such an order lowers it. All this is at 0 K, for perfectly ordered crystals, without zero-point energy, spin–orbit coupling, a Hubbard U or long-range dispersion forces.", "caveats": ["Its PAW files were made for PBE, and in tests two programs' LDA formation energies typically differed by 0.01 eV per atom, and by 0.02 in oxides."]}, "values": {"volume_Å3_per_atom": 19.45, "density_g_per_cm3": 2.52, "formation_energy_eV_per_atom": -0.144, "band_gap_eV": 0.86, "least_direct_gap_eV": 1.07, "magnetic_order": "none"}, "structure": {"cell": {"a": 3.487, "b": 20.342, "c": 13.16}, "sites": [["Si", "4a", 0, 0.0594, 0], ["Si", "4a", 0, 0.1708, 0.0425], ["Si", "4a", 0, 0.202, 0.6177], ["Si", "4a", 0, 0.2045, 0.441], ["Si", "4a", 0, 0.432, 0.925], ["Si", "4a", 0, 0.4346, 0.1019], ["P", "4a", 0, 0.0009, 0.6468], ["P", "4a", 0, 0.1139, 0.3426], ["P", "4a", 0, 0.2311, 0.896], ["P", "4a", 0, 0.311, 0.6487], ["P", "4a", 0, 0.3439, 0.2001], ["P", "4a", 0, 0.4591, 0.3939]], "relaxed_in": "LDA", "starting_structure": "a measured one from the Crystallography Open Database", "before_relaxation": {"space_group": "Cmc2_1", "cell": {"a": 3.526, "b": 20.563, "c": 13.666}, "sites": [["Si", "4a", 0, 0.06, 0], ["Si", "4a", 0, 0.1707, 0.0422], ["Si", "4a", 0, 0.2019, 0.6147], ["Si", "4a", 0, 0.2048, 0.443], ["Si", "4a", 0, 0.4326, 0.9279], ["Si", "4a", 0, 0.4358, 0.0994], ["P", "4a", 0, 0.0003, 0.6423], ["P", "4a", 0, 0.1138, 0.3497], ["P", "4a", 0, 0.231, 0.9001], ["P", "4a", 0, 0.3104, 0.6447], ["P", "4a", 0, 0.3445, 0.1928], ["P", "4a", 0, 0.4588, 0.3975]]}}, "measured": ["Measured at an unlisted temperature: a = 3.526 Å, b = 20.563 Å and c = 13.666 Å (Li et al., CrystEngComm, 2017; COD 7229436). The relaxed volume is 5.8% smaller. In the measured cell, the relaxed fractional coordinates put every atom within 0.10 Å of its measured place."], "notes_on_the_results": {"notes": ["Relaxed SiP: space group Cmc2_1, 24 atoms in the primitive cell, 19.45 Å³ per atom, 2.52 g/cm³", "Neighbours: Si1, Si2, Si3, Si4, Si5 and Si6 have 3 P at 2.25 to 2.29 Å and 1 Si at 2.33 Å [SiP₃, with angles of 101, 109 and 116°]. P1, P2, P3, P4, P5 and P6 have 3 Si at 2.25 to 2.29 Å.", "The strongest bonds, judged by their lengths, form layers, and the shortest contact between those is P–P at 3.45 Å.", "Formation energy: −0.144 eV per atom, from Si (space group Fd-3m) and black P (space group Cmce; measured enthalpies usually start from red P or else from white P, which lies higher).", "Magnetism: no moments survive from a start with parallel spins.", "Band gap (LDA): 0.86 eV, indirect, from a point near k = (0.07, 0, 0) to a point near k = (0.36, 0.95, 0). The least direct gap is 1.07 eV, at a point near k = (0, 0.19, 0). Here k is in the reciprocal axes of the conventional cell."]}, "run_times": {"this_calculation": ["LDA single point (24 atoms, 20 k-points, spin-polarised): 17 s on 4 vCPUs (AMD EPYC).", "LDA relaxation (24 atoms, 20 k-points, 9 steps): 78 s on 4 vCPUs (AMD EPYC).", "LDA relaxation, 2 runs (24 atoms): 13 s (135 k-points, 2 steps) and 83 s (81 k-points, 6 steps) on 16 vCPUs.", "LDA single point with band energies, 3 runs (24 atoms, 81 k-points): from 9 s (bands at 32 k-points) to 31 s (bands at 37 k-points) on 16 vCPUs, summing to 57 s.", "LDA single point with band energies (24 atoms, 81 k-points, bands at 7 k-points): 14 s on 4 vCPUs (AMD EPYC).", "Together these used 48 vCPU-minutes."]}}